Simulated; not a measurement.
{"formula": "Hf4AuSiC2", "space_group": "P-6m2", "property": "Mössbauer parameters", "of": {"nucleus": "197Au"}, "method": {"name": "r²SCAN", "program": "dft", "known_error": "Those of linear gold(I) were 11 to 38% too small, and those of square-planar gold(III) up to 1.9 mm/s off, most of all where the measured one is near zero."}, "notes": ["Spin–orbit coupling is left out, which can move the gradients at and beside Hf and Au. In our tests it moved some heavy elements' by next to nothing, and Bi's in Bi₂Se₃ by over half.", "The line was fitted to shifts from −1.47 to +2.45 mm/s, so one outside that range may be further off."], "structure": {"cell": {"a": 3.281, "c": 13.671}, "sites": [["Hf", "2g", 0, 0, 0.3491], ["Hf", "2h", "1/3", "2/3", 0.1631], ["Au", "1a", 0, 0, 0], ["Si", "1d", "1/3", "2/3", 0.5], ["C", "2i", "2/3", "1/3", 0.2567]], "relaxed_in": "r²SCAN", "starting_structure": "a calculated one from the Open Quantum Materials Database"}, "values": {"sites": {"Au": {"isomer_shift_mm_per_s": null, "quadrupole_splitting_mm_per_s": -4.69, "Vzz_1e21_V_per_m2": -44.2, "asymmetry": 0, "Vzz_axis": "along c"}}}, "ground_state": {"method": "r²SCAN", "program": "dft", "energy_above_hull_meV_per_atom": 99, "magnetic_order": "none"}, "notes_on_the_results": {"notes": ["The parameters are for atoms at rest. Velocities are for the γ ray of 77.3 keV. The splitting has the sign of eQVzz, for the ground level's tabulated quadrupole moment Q of +547 mb (Stone, IAEA, INDC(NDS)-0833, 2021).", "At Au the isomer shift comes out as +5.88 mm/s.", "By Löwdin's projections in the DFT code, Au's d orbitals hold 9.55 electrons, and dxy + dx²−y² − (dxz + dyz)/2 − dz² is +0.09, with z along the axis of Vzz. These counts move charge from anions to cations, so they compare only between sites with like neighbours, and to about 0.03 electron. A positive imbalance makes Vzz more positive, but uneven p orbitals, which aren't counted, often outweigh it.", "The isomer shift is against a source in Pt, from the density at the nucleus by a straight line that is fitted to the measured shifts of 12 sites. It misses those by nearly a fifth of their range, so the shift isn't given as a value."]}, "run_times": {"this_property": ["r²SCAN single point with electric field gradients (8 atoms, 3,750 k-points): 3.1 min on 4 vCPUs (Intel Xeon).", "r²SCAN single point with electric field gradients on a coarser k-mesh as a check (8 atoms, 1,805 k-points): 29 s on 4 vCPUs (Intel Xeon).", "r²SCAN single point (8 atoms, 900 k-points): 42 s on 4 vCPUs (Intel Xeon).", "Together these used 17 vCPU-minutes."]}}